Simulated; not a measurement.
{"formula": "TlIO3", "space_group": "R3m", "property": "lattice thermal conductivity", "of": {"temperature_K": 300}, "method": {"name": "the phonons' Boltzmann equation by relaxation times, with three-phonon and isotope scattering, and wave-like tunnelling between branches, on forces from r²SCAN", "program": "The DFT code and phono3py 4.13, with our own scripts for the force constants", "known_error": "In our tests near 300 K, some in PBEsol, crystals that were too anharmonic for this method or had imaginary modes came out at 0.3 to 4 times the measured value."}, "notes": ["The crystal is taken as perfectly ordered, and any mixing of its elements on one kind of site, as in a solid solution, would usually lower the conductivity, and greatly if their masses differ widely.", "Wavevectors q are in the reciprocal axes of the conventional cell.", "The vibrations are calculated without spin–orbit coupling, which can shift them with such heavy atoms.", "The remaining notes are on the crystal's structure and ground state.", "The gap in r²SCAN is typically 20 to 30% too narrow, by our tests.", "With spin–orbit coupling a gap in r²SCAN is usually too narrow, so it needn't be nearer the real one than the gap without."], "caution": "Some of these results are doubtful; see the notes after them.", "structure": {"cell": {"a": 6.311, "c": 8.069}, "sites": [["Tl", "3a", 0, 0, 0], ["I", "3a", 0, 0, 0.4894], ["O", "9b", 0.186, 0.814, 0.2609]], "relaxed_in": "r²SCAN", "starting_structure": "a calculated one from the Materials Project"}, "values": {"conductivity_W_per_m_K": null}, "ground_state": {"method": "r²SCAN", "program": "dft", "energy_above_hull_meV_per_atom": 0, "magnetic_order": "none"}, "notes_on_the_results": {"notes": ["The conductivity isn't settled, since the fitted force constants give imaginary phonons, among them one of 11i cm⁻¹ at q = (1/12, 5/6, 1/2) (in the Brillouin zone of R3m), moving the atoms mostly perpendicular to c, with 81% of its kinetic energy on O and 19% on Tl, so the crystal may be unstable at 0 K in this method, though the error from the fit or the k-points can be as large in a soft mode.", "With the imaginary modes simply left out, phono3py gives 0.49 W/(m K) at 300 K, as a mean over directions, with principal values from 0.40 to 0.53. That is by relaxation times and tunnelling, and without four-phonon scattering. It may be far off, and counts as no value. In our test in DFT, five real crystals with modes of up to 110i cm⁻¹ came out at 0.3 to 1.9 times their measured conductivities.", "A separate calculation of its harmonic spectrum, by frozen waves, found no imaginary mode at its own wavevectors."]}, "run_times": {"this_property": ["Drawing of randomly displaced supercells: 2 s on 4 vCPUs (AMD EPYC).", "r²SCAN single point, 168 runs: from 7 s (20 atoms, 2×2×2 k-mesh) to 24 s (30 atoms, 12 k-points) on 4 vCPUs (AMD EPYC), summing to 37 min.", "r²SCAN single point, 2 runs (30 atoms, 18 k-points): 11 to 12 s each on 16 vCPUs (AMD EPYC).", "r²SCAN DFPT permittivity and Born charges with their ground state (5 atoms, 108 k-points, further k-points of its own for the field's response): 15 s on 4 vCPUs (AMD EPYC).", "phono3py, harmonic phonons, after a fit of force constants to given forces (5 atoms, 2,541 q-points): 12 s on 16 vCPUs (AMD EPYC).", "phono3py, phonon Boltzmann transport by relaxation times with three-phonon scattering, after a fit of force constants to given forces (5 atoms, 2,541 q-points): 1.8 min on 16 vCPUs (AMD EPYC).", "Together these used 3.2 vCPU-hours."]}}